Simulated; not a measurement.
{"formula": "Pd2SbTe3", "space_group": "P-3m1", "property": "plasma frequency and Fermi velocity", "method": {"name": "r²SCAN", "program": "The DFT code and BoltzTraP2 26.3.1", "known_error": "In our tests on 28 metals, its plasma frequencies missed the measured ones by 13% in the median and were mostly too high, most of all in the magnets Fe and FeSn, at 1.7 and 2.6 times the measured."}, "notes": ["BoltzTraP2 interpolated the bands from 3923 irreducible k-points. The sums over the Fermi surface are at 300 K, without spin–orbit coupling. The plasma frequency is Drude's, unscreened. All electrons are taken to have one mean free path λ, which isn't calculated. Correlations that make electrons heavier are left out."], "structure": {"cell": {"a": 8.134, "c": 5.164}, "sites": [["Pd", "1a", 0, 0, 0], ["Pd", "3e", 0.5, 0, 0], ["Sb", "2d", "1/3", "2/3", 0.2816], ["Te", "6i", 0.1716, 0.8284, 0.7393]], "relaxed_in": "r²SCAN", "starting_structure": "a calculated one from the Alexandria database"}, "values": {"plasma_frequency_eV": 4.76, "rms_fermi_velocity_1e5_m_per_s": 6.61, "resistivity_times_mean_free_path_1e-16_ohm_m2": 15.6, "lowest_plasma_frequency_eV": 4.26, "highest_plasma_frequency_eV": 4.98, "resistivity_times_mean_free_path_along_best_axis_1e-16_ohm_m2": 14.6, "resistivity_times_mean_free_path_along_worst_axis_1e-16_ohm_m2": 18.1}, "ground_state": {"method": "r²SCAN", "program": "dft", "energy_above_hull_meV_per_atom": 40, "magnetic_order": "none"}, "notes_on_the_results": {"notes": ["The plasma frequency is 4.98 eV in the ab plane and 4.26 along c, with a root mean square of 4.76. On their own k-mesh, these sums have 0.49 states per eV and atom at the Fermi level.", "The resistivity times λ is 14.6 × 10⁻¹⁶ Ω m² in the ab plane and 18.1 along c, with a harmonic mean of 15.6."]}, "run_times": {"this_property": ["r²SCAN single point with band energies (12 atoms, 180 k-points, bands at 31 k-points): 23 s on 4 vCPUs (AMD EPYC).", "r²SCAN single point with band energies, 14 runs (12 atoms, 180 k-points): from 15 s (bands at 100 k-points) to 52 s (bands at 981 k-points) on 16 vCPUs (AMD EPYC), summing to 9.1 min.", "BoltzTraP2, band interpolation and Boltzmann transport, 5 runs (12 atoms, 6 bands): from 5 s (31 irreducible k-points) to 14 s (1,429 irreducible k-points) on 4 vCPUs, summing to 39 s.", "BoltzTraP2, band interpolation and Boltzmann transport (12 atoms, 6 bands, 3,923 irreducible k-points): 61 s on 32 vCPUs (Intel Xeon).", "Together these used 3.0 vCPU-hours."]}}